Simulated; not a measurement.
{"formula": "PdTe2Se4", "space_group": "Cmmm", "property": "band gap", "method": {"name": "HSE06, without phonons or spin–orbit coupling, but for the values that name the coupling", "program": "dft", "known_error": "In our tests HSE06 closed several narrow gaps, of up to 0.3 eV, and an optical one of 0.75 eV. A zero can also be false where the real crystal has a lower symmetry."}, "notes": ["The calculation keeps the crystal's symmetry, so it could miss a gap that needs orbitals or charges to order, or atoms to pair."], "values": {"band_gap_eV": 0.0, "band_gap_with_spin_orbit_eV": 0.0}, "structure": {"cell": {"a": 8.696, "b": 11.181, "c": 3.879}, "sites": [["Pd", "2a", 0, 0, 0], ["Te", "4f", 0.25, 0.25, 0.5], ["Se", "4h", 0.1993, 0, 0.5], ["Se", "4i", 0, 0.2329, 0]], "relaxed_in": "r²SCAN+rVV10", "starting_structure": "a calculated one from the Alexandria database"}, "ground_state": {"method": "r²SCAN+rVV10", "program": "dft", "energy_above_hull_meV_per_atom": 112, "band_gap_eV": 0.0, "band_gap_with_spin_orbit_eV": 0.0, "magnetic_order": "none"}, "notes_on_the_results": {"notes": ["When HSE06 is made self-consistent with spin–orbit coupling, there is still no gap."]}, "run_times": {"this_property": ["HSE06 single point with band energies (7 atoms, 105 k-points, bands at 14 k-points): 35 s on 16 vCPUs (AMD EPYC).", "HSE06 single point (7 atoms, 105 k-points): 23 s on 16 vCPUs (AMD EPYC).", "r²SCAN+SOC single point with band energies (7 atoms, 144 k-points, with a search for the band edges over many further k-points): 38 s on 16 vCPUs (AMD EPYC).", "HSE06+SOC single point with band energies (7 atoms, 105 k-points, bands at 4 k-points): 3.0 min on 32 vCPUs (AMD EPYC).", "r²SCAN single point, 2 runs (7 atoms): 9 s (54 k-points) and 24 s (432 k-points) on 4 vCPUs (AMD EPYC).", "r²SCAN single point with band energies (7 atoms, 240 k-points, bands at 208 k-points): 12 s on 16 vCPUs (AMD EPYC).", "Together these used 2.1 vCPU-hours."]}}